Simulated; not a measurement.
{"defect": "a vacancy of O", "place": "9.7 Å from the electrode's outer plane at interface 2, in the monoclinic ZrO₂", "stack": "monoclinic ZrO₂(010) between TiN(001) electrodes with 5.5 more O per nm²", "series": ["A vacancy of O (4-fold in the interior), in a stack of monoclinic ZrO₂(010) between TiN(001) electrodes with 5.5 more O per nm², by its depth"], "model": "The clean cell has 300 atoms and an area of 108 Å², with sides of 10.7 and 10.8 Å. It repeats the electrode and the oxide with no vacuum, so it's a shorted capacitor with two interfaces, whose outer planes of metal are 22.0 Å apart. The electrode is 5 atomic planes of rock-salt TiN(001). It's strained by +3.3% and −2.3% in the plane, to fit the oxide, which has r²SCAN's lattice. The oxide has 6 O atoms beyond its formula for each interface. From interface 1 to 2, its planes of 8 cations have 14, 16, 16, 16, 16, 16, 16 and 14 O atoms before, between and after them. The learned potential PET-MAD annealed its faces from 2200 K, with springs that kept the electrode whole and the layers from mixing. r²SCAN took the lowest of 3 such stacks, tried 14 local disturbances on it (none of the last round lowered it by over 0.06 eV), and relaxed its atoms and period. It is one model, and a real interface has many structures.", "method": "Plane-wave PAW DFT, with waves that fade out about a cutoff of 510 eV and end at 561, a shifted 2×2×1 k-mesh and 0.2 eV of Gaussian smearing, extrapolated to none. The meta-GGA r²SCAN and the screened hybrid HSE06 each relaxed all the atoms, and the meta-GGA LAK is a single point on r²SCAN's structures. Each functional's last run had a search for lower electronic states, and a free spin unless a note says otherwise. A hybrid gives the oxide the widest gap of these, and is the least suited to the metal. The learned potential PET-MAD relaxed 11 starts at this site. r²SCAN relaxed 3 of the resulting forms and the unrelaxed site, and then the lowest with its ions moved as for a higher and a lower charge. HSE06 began from r²SCAN's lowest, from any near rival of another charge, from the unrelaxed site, and with those moves if a level lay near the Fermi level. Before r²SCAN's lowest form was chosen, another learned potential relaxed 64 distortions of the best so far, which gave no new form to try. The lattice is the clean stack's. Every formation energy includes r²SCAN's step to a 4×4×1 mesh, which is +0.06 eV. The oxide's band edges are its bulk's in the same functional, lined up by the potential at its inner atoms. The cell is neutral, so any charge on the defect comes from the electrodes, whose Fermi level sets it. Every value is for this cell's 9.2 × 10¹³ defects per cm², with no correction to a lone defect. Inside the oxide that density favours smaller charges, lowers a positive defect's levels and raises a negative one's. No value has vibrations or temperature.", "known_errors": "Against 10 measured barriers for electrons, in stacks with stoichiometric interfaces, HSE06 was 1.34 eV off on average (42% of their size), mostly too low. That failed our check, as it did no better between like cases than predicting no change. Against 8 measured barriers for electrons, in stacks with oxidised interfaces, HSE06 was 0.80 eV off on average (25% of their size), mostly too low. That failed our check, as it did no better between like cases than predicting no change. A defect's shift of the barrier had the measured sign in 9 of 9 cases in HSE06, as a median over sites, though 7 of those medians were under 0.1 eV. No formation energy or size of a shift was checked. Where this model's barriers differ from a real gate's, a defect inside the oxide can take another charge there, and its energy differs by about its charge times that. In r²SCAN, doubling the cell's area (at one k-point) lowered the formation energies of charged defects inside the oxide by 0.07 to 0.21 eV in HfO₂ (four cases, averaging 3.5% of their mean size) and by 0.4 to 0.5 eV in SiO₂ (three, 23%). It moved two in amorphous Al₂O₃ by −0.1 and +0.7 eV, the second of which had rebuilt the small cell's glass, and two at an interface by up to 0.06 eV. A harder search, from other random starts, agreed within 0.02 eV in 22 of 23 sampled cases, and lowered one O vacancy in a glass by 1.4 eV (23%). Both used only PET-MAD. Further starts from another learned potential lowered 5 of 50 cases by over 0.1 eV, by a median of 0.4 eV (19%) and up to 4.8, and the method says whether this case had those. No search annealed, so a lower form can still be missed, above all in a glass.", "notes": ["In HSE06 charge 0 is only 0.09 eV higher."], "conventions": "A formation energy exchanges atoms with O₂ molecules. Edges and peaks count from the Fermi level, and the near atoms' places from the defect, with z rising through the oxide from interface 1 to 2. The barrier runs from the Fermi level to the oxide's conduction edge, and HSE06's is for its own relaxed stack. The bands' shift fades towards a far electrode because the two are shorted. A peak is one in the density of Kohn–Sham states on the oxide's atoms near the defect, between −5 and +2.8 eV, and isn't a charge transition level. An orbital of both spins that lay wholly on those atoms would count as two states. The defect's charge state counts from the clean site, and is inferred from the count of electrons, the spin and the electrode's gain of Bader electrons, where those agree. Other charge states are given if they were found within 0.7 eV in r²SCAN, or 0.35 in HSE06. The electrode's gain is a tenth to four fifths of the charge, since the oxide's polarisation offsets part of it, and its outer layer can take part. The energy of moving this site's O atom elsewhere is the vacancy's formation energy plus that of the O in its new place, in a separate cell with r²SCAN's structure, so the two don't interact. A negative scavenging energy means that the electrode's interior would take it. An O that is added at the interface often takes another's site and pushes that one along it or into the oxide, so its energy depends on this model's structure.", "the_site_in_the_clean_stack_in_r²SCAN": [{"atom": "O215", "bonds_angstrom": ["Zr 2.15", "Zr 2.16", "Zr 2.26", "Zr 2.27"], "bader_charge": -1.37}], "formation_energy_eV": {"HSE06": 6.22, "LAK": 6.35, "r²SCAN": 6.37}, "inferred_charge_state": {"HSE06": "+1", "LAK": "+1", "r²SCAN": "+1"}, "other_charge_states_found_eV_higher": {"HSE06": {"+2": 0.26, "0": 0.09}, "LAK": {"+2": 0.35}, "r²SCAN": {"+2": 0.25}}, "scavenging_energies_eV": {"on an inner site of the electrode's N, which is pushed towards the interface or into it": {"HSE06": 5.3, "LAK": 5.66, "r²SCAN": 5.51}, "in a vacancy of N that the electrode already has": {"HSE06": 1.77, "LAK": 1.62, "r²SCAN": 1.52}}, "moving_its_O_to_the_nearer_interface_eV": {"HSE06": 4.62, "LAK": 4.4, "r²SCAN": 4.5}, "electron_barrier_of_the_clean_interface_eV": {"HSE06": 1.73, "LAK": 1.55, "r²SCAN": 1.52}, "agreement_of_the_functionals": {"formation_energy": "the same sign in all, with a spread of 0.15 eV, or 2% of its mean size"}, "relaxed_structure": {"HSE06": {"bonds_angstrom": {"Zr204": {"O187": 2.03, "O212": 2.06, "O200": 2.07, "O190": 2.14, "O193": 2.19, "O220": 2.26}, "Zr226": {"O234": 2.02, "O210": 2.05, "O238": 2.12, "O222": 2.12, "O220": 2.25, "O241": 2.28}, "Zr205": {"O197": 2.02, "O222": 2.03, "O209": 2.11, "O193": 2.12, "O219": 2.14, "O189": 2.25}, "Zr231": {"O247": 1.97, "O223": 2.08, "O241": 2.12, "O235": 2.13, "O219": 2.14, "O237": 2.27}}, "distances_across_the_vacancy_angstrom": {"Zr226–Zr205": {"now": 3.57, "clean": 3.43}, "Zr205–Zr231": {"now": 3.63, "clean": 3.47}, "Zr204–Zr226": {"now": 3.61, "clean": 3.47}, "Zr226–Zr231": {"now": 3.64, "clean": 3.49}, "Zr204–Zr205": {"now": 3.76, "clean": 3.58}, "Zr204–Zr231": {"now": 4.25, "clean": 4.06}}, "largest_move_of_a_host_atom_angstrom": {"within 5 Å": 0.2, "beyond": 0.06}, "near_atoms_angstrom": {"Zr226": [-1.27, 1.43, 1.17], "Zr204": [-1.34, -0.95, -1.55], "Zr205": [1.51, 1.46, -1.08], "Zr231": [1.46, -0.94, 1.64], "O193": [0.18, 0.41, -2.36], "O222": [0.49, 2.36, 0.43], "O219": [2.58, 0.03, 0.1], "O220": [-2.61, 0.01, 0.06], "O241": [0.2, 0.46, 2.61], "O223": [1.31, -2.58, 0.37], "O212": [-1.35, -2.61, -0.33], "O235": [-0.27, -2.0, 2.28], "O210": [-2.18, 2.48, -0.33], "O187": [-0.33, -1.99, -2.97], "O238": [-2.49, 0.5, 2.63], "O190": [-2.51, 0.48, -2.65], "O199": [2.36, -1.99, -2.22], "O189": [2.85, 0.49, -2.59], "O237": [2.89, 0.47, 2.69], "O234": [-1.16, 3.11, 2.28], "O209": [3.2, 2.49, -0.34], "O197": [1.52, 3.14, -2.21], "O200": [-2.99, -1.99, -2.25], "O247": [2.42, -1.98, 3.01]}}, "r²SCAN": {"bonds_angstrom": {"Zr204": {"O187": 2.03, "O212": 2.06, "O200": 2.08, "O190": 2.15, "O193": 2.19, "O220": 2.25}, "Zr226": {"O234": 2.02, "O210": 2.05, "O238": 2.12, "O222": 2.13, "O220": 2.24, "O241": 2.26}, "Zr205": {"O197": 2.02, "O222": 2.03, "O193": 2.12, "O209": 2.12, "O219": 2.15, "O189": 2.24}, "Zr231": {"O247": 1.97, "O223": 2.07, "O241": 2.12, "O219": 2.13, "O235": 2.14, "O237": 2.27}}, "distances_across_the_vacancy_angstrom": {"Zr226–Zr205": {"now": 3.56, "clean": 3.43}, "Zr205–Zr231": {"now": 3.62, "clean": 3.46}, "Zr204–Zr226": {"now": 3.59, "clean": 3.47}, "Zr226–Zr231": {"now": 3.63, "clean": 3.49}, "Zr204–Zr205": {"now": 3.75, "clean": 3.57}, "Zr204–Zr231": {"now": 4.23, "clean": 4.06}}, "largest_move_of_a_host_atom_angstrom": {"within 5 Å": 0.19, "beyond": 0.05}}}, "other_minima_without_the_electronic_search": {"HSE06": [{"eV_higher": 0.09}, {"eV_higher": 0.26}], "r²SCAN": [{"eV_higher": 0.25}]}, "electrons": {"HSE06": {"oxide_edges_nearest_the_defect_in_the_clean_stack_eV": {"valence": -3.51, "conduction": 1.69}, "those_edges_as_the_layer_of_defects_shifts_them_eV": {"valence": -3.78, "conduction": 1.43}, "peaks_that_it_adds_in_that_gap": [{"eV": -1.12, "state": "filled", "states_on_the_near_atoms": 0.9, "mostly_on": ["Zr226", "Zr204", "Zr231", "Zr205"]}, {"eV": 0.77, "state": "empty", "states_on_the_near_atoms": 0.9, "mostly_on": ["Zr226", "Zr204", "Zr205", "Zr231"]}], "bader_electrons_gained_by_the_electrode": 0.38, "bader_charges": {"Zr204": 2.58, "Zr226": 2.38, "Zr205": 2.66, "Zr231": 2.63}, "their_changes_from_the_clean_stack": {"Zr204": -0.15, "Zr226": -0.35, "Zr205": -0.07, "Zr231": -0.1}, "spin_on_the_near_atoms_muB": 0.89, "shift_of_the_oxide's_bands_eV_by_distance_from_that_interface": {"4 Å": -0.1, "8 Å": -0.23, "12 Å": -0.26, "15 Å": -0.18, "18 Å": -0.1}}, "LAK": {"oxide_edges_nearest_the_defect_in_the_clean_stack_eV": {"valence": -2.79, "conduction": 1.49}, "those_edges_as_the_layer_of_defects_shifts_them_eV": {"valence": -3.07, "conduction": 1.22}, "peaks_that_it_adds_in_that_gap": [{"eV": -0.96, "state": "filled", "states_on_the_near_atoms": 0.9, "mostly_on": ["Zr226", "Zr204", "Zr231", "Zr205"]}, {"eV": 0.51, "state": "empty", "states_on_the_near_atoms": 0.9, "mostly_on": ["Zr226", "Zr204", "Zr205", "Zr231"]}], "bader_electrons_gained_by_the_electrode": 0.37, "bader_charges": {"Zr204": 2.56, "Zr226": 2.36, "Zr205": 2.65, "Zr231": 2.62}, "their_changes_from_the_clean_stack": {"Zr204": -0.17, "Zr226": -0.36, "Zr205": -0.08, "Zr231": -0.1}, "spin_on_the_near_atoms_muB": 0.88, "shift_of_the_oxide's_bands_eV_by_distance_from_that_interface": {"4 Å": -0.11, "8 Å": -0.24, "12 Å": -0.27, "15 Å": -0.19, "18 Å": -0.11}}, "r²SCAN": {"oxide_edges_nearest_the_defect_in_the_clean_stack_eV": {"valence": -2.69, "conduction": 1.46}, "those_edges_as_the_layer_of_defects_shifts_them_eV": {"valence": -2.97, "conduction": 1.19}, "peaks_that_it_adds_in_that_gap": [{"eV": -0.81, "state": "filled", "states_on_the_near_atoms": 0.9, "mostly_on": ["Zr226", "Zr204", "Zr231", "Zr205"]}, {"eV": 0.52, "state": "empty", "states_on_the_near_atoms": 0.9, "mostly_on": ["Zr226", "Zr204", "Zr205", "Zr231"]}], "bader_electrons_gained_by_the_electrode": 0.35, "bader_charges": {"Zr204": 2.53, "Zr226": 2.34, "Zr205": 2.61, "Zr231": 2.59}, "their_changes_from_the_clean_stack": {"Zr204": -0.16, "Zr226": -0.34, "Zr205": -0.08, "Zr231": -0.1}, "spin_on_the_near_atoms_muB": 0.88, "shift_of_the_oxide's_bands_eV_by_distance_from_that_interface": {"4 Å": -0.12, "8 Å": -0.24, "12 Å": -0.27, "15 Å": -0.19, "18 Å": -0.11}}}, "run_times": ["search of the defect's forms with the learned potential PET-MAD, 5 runs (299 to 301 atoms): 90 to 532 s each on 16 vCPUs (AMD EPYC, Intel Xeon).", "relaxation with r²SCAN, 17 runs (299 to 301 atoms): 106 to 980 s each on 16 vCPUs (AMD EPYC, Intel Xeon).", "single point with r²SCAN, 13 runs (299 to 301 atoms): 220 to 1,918 s each on 32 vCPUs (AMD EPYC).", "relaxation with r²SCAN, 6 runs (299 atoms): 377 to 1,616 s each on 32 vCPUs (AMD EPYC).", "relaxations with a learned potential, and not DFT, 5 runs (299 to 301 atoms): 10 to 14 s each on one shared H100.", "single point with HSE06, 7 runs (299 to 301 atoms): 175 to 890 s each on one H200.", "relaxation with HSE06, 5 runs (299 to 300 atoms): 44 to 116 s each on one H200.", "single point with HSE06, 2 runs (299 to 300 atoms): 235 to 328 s each on one H100.", "relaxation with HSE06 (299 atoms): 51 s on one H100.", "single point with LAK, 7 runs (299 to 301 atoms): 577 to 1,361 s each on 32 vCPUs (AMD EPYC).", "survey of an interstitial's places with the learned potential PET-MAD, 2 runs (301 atoms): 119 to 173 s each on 16 vCPUs (AMD EPYC).", "single point with PBEsol, 5 runs (299 to 301 atoms): 418 to 736 s each on 32 vCPUs (AMD EPYC)."]}